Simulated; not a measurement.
{"formula": "AgAu6Sb", "space_group": "Fmmm", "property": "Bader charges", "method": {"name": "r²SCAN, with Bader's analysis of the density", "program": "our DFT code", "known_error": "In our tests on over 100 crystals, our DFT code's and VASP's mean charges of an element differed by 0.01 e in the median, and by about 0.3 e at most, in perchlorates, where our DFT code's match a calculation with all the electrons."}, "notes": ["Sites are numbered by element in the order of the structure's list, and are given only where an element's atoms differ by 0.05 e or more.", "A Bader charge is not an oxidation state: in a salt it's usually smaller, and in an alloy it also counts how the atoms share the space.", "Our own script averages the atoms' charges, and gives any maximum of the density on a bond between two like atoms of a non-metal or metalloid to those atoms.", "Electrons between the atoms, as in an electride, count as an atom's unless the density has a maximum there.", "The values leave out spin–orbit coupling."], "structure": {"cell": {"a": 5.983, "b": 8.09, "c": 12.188}, "sites": [["Ag", "4a", 0, 0, 0], ["Au", "8i", 0, 0, 0.244], ["Au", "16j", 0.25, 0.25, 0.1278], ["Sb", "4b", 0, 0, 0.5]], "relaxed_in": "r²SCAN", "starting_structure": "a calculated one from the Alexandria database"}, "values": {"mean_charges_e": {"Ag": 0.25, "Au": -0.14, "Sb": 0.58}, "charges_of_unlike_sites_e": {"Au1": -0.08, "Au2": -0.17}, "mean_basin_volumes_Å3": {"Ag": 15.9, "Au": 18.7, "Sb": 19.1}}, "ground_state": {"method": "r²SCAN", "program": "our DFT code", "energy_above_hull_meV_per_atom": 71, "magnetic_order": "none"}, "run_times": {"this_property": ["Our DFT code, r²SCAN single point with Bader charges (8 atoms, 576 k-points): 33 s on 4 vCPUs (AMD EPYC)."]}}